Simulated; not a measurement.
{"formula": "ZnTa2(P2O7)3", "space_group": "P2_1/c", "property": "vacancy", "of": {"defect": "P vacancy", "site": ["P", "4e", 0.1809, 0.6031, 0.3383], "charge": 0}, "method": {"name": "r²SCAN supercell, relaxed in a fixed cell", "program": "dft", "known_error": "In 25 pure metals the vacancy's energy was 0.3 eV from the measured one on average and up to 1.1 eV off, and five vacancies other than O's in compounds with a gap were 0.2 to 1.1 eV too low; no alloy or metallic compound was checked, and of magnetic compounds only two oxides, whose O vacancies were 0.3 and 0.9 eV too high."}, "notes": ["It is in a supercell of 120 atoms that repeats every 10.3 Å.", "In the compound the chemical potential of P is at most its element's, and wherever it is lower, the vacancy costs less by as much.", "Only the neutral defect was calculated, though in a crystal with a gap a charged one may cost less.", "An element's sites are numbered in the order in which the structure lists them.", "The values leave out spin–orbit coupling.", "The remaining notes are on the crystal's structure and ground state.", "In a wide-gap oxide of Ti, V, Nb, Ta, Mo or W, the gap in r²SCAN is typically 0 to 15% below the measured edge of absorption, by our tests.", "With spin–orbit coupling a gap in r²SCAN is usually too narrow, so it needn't be nearer the real one than the gap without."], "caution": "The crystal's structure or ground state is in some doubt; see the notes after the results.", "values": {"formation_energy_with_its_atom_put_in_its_element_eV": 11.56, "the_same_with_no_atom_moved_eV": 16.18, "element_as": "black P (space group Cmce; measured enthalpies usually start from red P or else from white P, which lies higher)", "change_of_net_moment_muB": 1.0}, "structure": {"cell": {"a": 6.539, "b": 7.908, "c": 16.585, "beta": 112.21}, "sites": [["Zn", "2a", 0, 0, 0], ["Ta", "4e", 0.2946, 0.0231, 0.3332], ["P", "4e", 0.1809, 0.6031, 0.3383], ["P", "4e", 0.206, 0.1168, 0.5194], ["P", "4e", 0.446, 0.6077, 0.6646], ["O", "2c", 0, 0, 0.5], ["O", "4e", -0.0074, 0.0775, 0.2553], ["O", "4e", 0.1392, 0.4996, 0.404], ["O", "4e", 0.1697, 0.2155, 0.05], ["O", "4e", 0.2035, 0.7049, 0.8558], ["O", "4e", 0.2421, 0.1146, 0.4327], ["O", "4e", 0.2729, 0.6354, 0.5779], ["O", "4e", 0.3576, 0.576, 0.737], ["O", "4e", 0.3874, 0.245, 0.3059], ["O", "4e", 0.399, 0.022, 0.5878], ["O", "4e", 0.4092, 0.5573, 0.3297]], "relaxed_in": "r²SCAN", "starting_structure": "a guess, made by putting other elements into another crystal's structure, and relaxing or resizing it with learned potentials"}, "ground_state": {"method": "r²SCAN", "program": "dft", "energy_above_hull_meV_per_atom": 0, "magnetic_order": "none"}, "notes_on_the_results": {"notes": ["Of the sites that DFT relaxed, the cheapest is P1.", "Relaxing moves the nearest atoms: 4 O by between 0.40 Å inwards and 0.31 Å outwards. That counts only the distance from the site, and the whole move is up to 1.69 Å. The distances that shorten by 0.4 Å or more, to under 3.6 Å, are 1 O–O from 2.56 to 1.23 Å, 1 O–O from 2.55 to 1.56 Å, 1 O–Ta from 4.52 to 3.46 Å, 1 O–P from 3.42 to 2.65 Å, 1 O–O from 3.89 to 3.14 Å, 1 O–O from 3.74 to 3.25 Å and 4 more, which may include new bonds.", "The crystal's gap in r²SCAN is 3.87 eV, and the vacancy leaves 2.0 electrons in it, about 0.3 eV above the valence band, and 1.0 empty states in it, about 1.4 eV above the valence band, and 2.0 empty states in it, about 3.0 eV above the valence band. Further empty levels lie down to about 0.1 eV under the conduction band.", "A learned potential (PET-OMat) gave DFT its first guesses. It also pushed the atoms around this vacancy to look for other minima, and the lowest that it reached in that way led DFT to the same energy as another starting structure. 30 further starting structures for DFT had a new bond or two between the vacancy's anions, or one anion moved into the empty site. One of the second kind gave the lowest form. Also relaxed: P2 from its first guess, 0.05 eV higher (its largest move is O's 1.92 Å, its shortest new contact is O–O at 1.33 Å and its highest filled level lies about 0.8 eV above the valence band); P1 from its first guess, 0.09 eV higher (its largest move is O's 2.07 Å and its shortest new contact is O–O at 1.28 Å); P1 from a starting structure with an anion in the empty site, 0.11 eV higher (its largest move is O's 2.31 Å and its shortest new contact is O–O at 1.18 Å); P2 from a pushed guess, 0.18 eV higher; P3 from its first guess, 0.18 eV higher; P2 from the undistorted crystal, 0.34 eV higher; P3 from a starting structure with an anion in the empty site, 0.40 eV higher; P3 from a starting structure with bonded anions, 0.43 eV higher; P1 from a starting structure with bonded anions, 0.46 eV higher; P2 from a starting structure with bonded anions, 0.50 eV higher; P2 from a starting structure with bonded anions, 0.56 eV higher; P3 from a starting structure with an anion in the empty site, 0.58 eV higher; and 10 more.", "The remaining notes are on the crystal's structure and ground state.", "The ground state's band edges weren't searched for again with spin–orbit coupling, so its gap with that may be too wide."]}, "run_times": {"this_property": ["The learned potential PET-OMat, relaxations of a supercell with a vacancy (119 atoms, 3 defect positions): 13 min on 16 vCPUs (AMD EPYC).", "r²SCAN relaxation in a fixed cell, 79 runs (4 k-points): from 36 s (120 atoms, 7 steps) to 5.0 min (119 atoms, spin-polarised, 10 steps) on 16 vCPUs, summing to 2.5 h.", "r²SCAN single point, 88 runs: from 13 s (60 atoms, 32 k-points) to 2.0 min (119 atoms, 16 k-points, spin-polarised) on 16 vCPUs, summing to 73 min.", "Together these used 64 vCPU-hours.", "Its runs, timed or not, include those on the perfect crystal, but not any shared ones behind its element's energy."]}}